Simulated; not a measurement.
{"formula": "RbI", "space_group": "Fm-3m", "property": "the electronic and static permittivities, Born charges and optical vibrations at Γ", "method": {"name": "a repeat of the dielectric response, starting from the crystal as relaxed in r²SCAN+rVV10", "program": "VASP 6.6.1", "run_in": "r²SCAN+rVV10", "the_first_calculation_was_run_in": "r²SCAN+rVV10", "as_run": ["VASP calculated the response to a field from finite fields, and the vibrations at Γ from displacements in r²SCAN+rVV10, for the crystal as our DFT code relaxed it."], "by_quantity": ["birefringence: r²SCAN+rVV10, of the electrons alone, at long wavelengths; in size", "refractive index: r²SCAN+rVV10, of the electrons alone, at long wavelengths"], "the_first_calculation_in_general": "Perturbation theory gives the electronic permittivity and, except in most magnets, the Born charges. Where it can't take the ground state's functional, another stands in. Harmonic vibrations give the ions' part. Against measurements, r²SCAN's electronic permittivity was typically 5% off (HSE06's 2%), at worst 31% high or 66% low, and the top frequency 3%. Across 120 crystals, r²SCAN's static permittivity was typically 4% off below 20, and 21% above. Our DFT code gives the electrons' response and force constants. A repeat uses VASP. Our own scripts take slopes where runs give only forces or Berry phases, impose symmetry and sum rules, find the modes, and apply Gonze and Lee's formulas.", "caveats": ["VASP's response to a field is on a fixed k-mesh, and unlike our DFT code's has no test of its own error."]}, "notes": ["VASP calculated the response to a field from finite fields, and the vibrations at Γ from displacements in r²SCAN+rVV10, for the crystal as our DFT code relaxed it.", "VASP's response to a field is on a fixed k-mesh, and unlike our DFT code's has no test of its own error. We set its finite fields up to 2.5 times as strong as those from which VASP warns of tunnelling."], "values": {"electronic_permittivity": 2.72, "static_permittivity": 4.5, "refractive_index": 1.648, "birefringence": 0, "lowest_optical_vibration_at_Γ_in_cm⁻¹": 83, "highest_vibration_at_Γ_without_the_longitudinal_shift_in_cm⁻¹": 83, "highest_vibration_at_Γ_with_the_longitudinal_shift_in_cm⁻¹": 107}, "structure": {"cell": {"a": 7.303}, "sites": [["Rb", "4a", 0, 0, 0], ["I", "4b", 0.5, 0.5, 0.5]], "relaxed_in": "r²SCAN+rVV10", "starting_structure": "a measured one from the Crystallography Open Database"}, "notes_on_the_results": {"notes": ["Electronic permittivity ε∞, with the ions held: 2.72. Well below the gap and above the vibrations, the mean gives a refractive index of 1.648.", "Born charges in e, as means over directions: Rb +1.12, I −1.12.", "Static permittivity, with the ions free and the cell held: 4.52. The ions' part comes from the vibration at 83 cm⁻¹, whose kinetic energy is 60% Rb and 40% I.", "Optical vibrations at Γ, without the longitudinal shift, in cm⁻¹: 83* (×3). Those marked * are infrared-active. With the field that a long polar wave brings, the highest frequency in any direction is 107 cm⁻¹."]}, "run_times": {"this_calculation": ["VASP, r²SCAN+rVV10 finite-field permittivity and Born charges with their ground state (2 atoms, 4×4×4 k-mesh): 13 min on 16 vCPUs (AMD EPYC).", "VASP, r²SCAN+rVV10 forces in one displaced cell for Γ phonons, 2 runs (2 atoms, 5×5×5 k-mesh): 42 to 45 s each on 16 vCPUs.", "Together these used 3.7 vCPU-hours."]}}